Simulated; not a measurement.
{"property": "adsorption energy", "adsorbate": "O3", "adsorbate_name": "ozone", "adsorbate_formula": "O3", "surface": "bare Au(111)", "series": ["Adsorption of oxidants on bare Au(111), changing the oxidant", "Adsorption of O3 on the close-packed faces of bare metals, changing the metal"], "definition": "The energy of the slab with one adsorbate, less those of the relaxed clean slab and the free adsorbate, so that a negative one means binding. It has no zero-point, thermal or spin–orbit term.", "method": "Plane-wave PAW DFT, with a dipole correction and Gaussian smearing of 0.2 eV, extrapolated to none. r²SCAN+rVV10 relaxed the slabs at a cutoff of 570 eV with a shifted 2×2 mesh, and their energies are single points with a shifted 4×4 mesh. rev-vdW-DF2 and vdW-DF2 each relaxed the lowest structure and its references again, with no search of its own (so a looser form may be lower in it) and with the slab scaled to its own lattice, at 510 eV (570 for vdW-DF2). The free adsorbate is in a box, at Γ with 0.01 eV of smearing. The DFT code's cutoffs are the middle of a smooth edge, and its single points have its search for lower electronic states. The slab's runs have no spin.", "slab": "The slab was cut from the bulk crystal, with 4 atomic layers. The lowest 2 are held at the bulk's places. Its cell has 64 Au, and one adsorbate on one side, which is 0.86 per nm².", "search": "The learned potential PET-MAD with D3 and another learned potential proposed poses from 208 starts and 24 further moves. DFT took a few steps in 6 trials, and went on to relax 4. The search was for the whole molecule, and didn't look for its reactions, whose products may lie much lower. Starts were put in contact, so a barrier may lie between the gas and a structure here.", "known_errors": "Against 16 measured energies of NH₃ and small organic molecules on Cu, Ag, Au and Pt, r²SCAN+rVV10 failed our check. It missed them by 0.22 eV on average (31% of their mean), always binding too strongly, and changes between like cases by 0.22 eV (42%). The other methods' errors in the energies were 11% in rev-vdW-DF2, 34% in vdW-DF2 and 55% in RPBE (4 cases). Against the RPA on its own structures, on Cu, Ru, Mo and TiN, r²SCAN+rVV10 bound molecules more strongly by 0.42 eV on average (44%, in 38 cases), and atoms and radicals by 0.45 eV (12%, in 17). rev-vdW-DF2 did so by 21% and 13%. In 70 random cases, two searches that were at least as thorough as this one differed by over 0.05 eV in five (by up to 1.2 eV, or about 50%), and in a sixth only one of them found a minimum with the molecule whole. So a lower structure is missed in a few per cent or more. In 25 cases, 1.3 to 2 times the area moved the energy by 0.02 eV on average (1%), and 0.19 at most. On ten metallic faces two more held layers moved CO's and O's energies by 0.06 eV on average (2%), and by 0.13 at most.", "notes": ["The slab lacks the real face's herringbone reconstruction."], "adsorption_energy_eV": {"r²SCAN+rVV10": -1.37, "rev-vdW-DF2": -1.07, "vdW-DF2": -1.28}, "agreement": "The 3 functionals agree on the sign. They span 0.30 eV, or 22% of r²SCAN+rVV10's value.", "log10_of_the_desorption_rate_per_s": {"about": "Only an estimate, which takes the binding energy for the barrier. Its prefactor of 1e16 per second is assumed, and could be off by two or three powers of ten. Each 0.1 eV of error in the energy is about another, and r²SCAN+rVV10 mostly binds too strongly, so the true rate is probably higher, and may lie outside the range. A reaction may come first.", "150 °C": {"r²SCAN+rVV10": 0, "range_over_the_functionals": [0, 3]}, "300 °C": {"r²SCAN+rVV10": 4, "range_over_the_functionals": [4, 7]}}, "in_r²SCAN+rVV10": {"geometry": {"about": "A bond here is a distance within 0.4 Å of the sum of two covalent radii, or 0.3 Å with H.", "binding": "1 of its O is bonded to 1 Au of the surface; 1 of its O is bonded to 2 Au of the surface.", "bonds_to_the_surface": {"adsorbate O (which had bonds to 1 O) to surface Au": {"ang": [2.19, 2.25, 2.39], "bond_index_ICOBI": [0.24, 0.2, 0.16]}}, "height_of_its_lowest_O_over_the_outermost_Au_ang": 1.7, "its_most_changed_bonds_free_and_adsorbed_ang": {"O–O": [[1.257, 1.389], [1.257, 1.347]]}, "largest_move_in_the_slab_but_for_H_ang": {"Au": 0.23}, "shortest_distance_to_its_periodic_images_ang": 9.43}, "parts_of_the_energy_eV": {"straining_the_slab": 0.19, "straining_the_adsorbate": 0.56, "joining_the_two_in_those_shapes": -2.12}, "rVV10's_term_within_the_whole_eV": -0.28, "bader_charges_e": {"net_on_the_adsorbate's_atoms": -0.74, "at_its_closest_bonds_before_and_after": {"adsorbate O (which had bonds to 1 O)": [-0.12, -0.37], "surface Au": [-0.03, 0.16]}}, "dipole_of_the_free_adsorbate_debye": 0.65, "work_function_clean_and_covered_eV": [5.26, 5.61], "d_band_centre_of_the_clean_site_from_the_fermi_level_eV": {"Au": -3.66}, "vibrations": {"about": "Harmonic and unscaled. The slab is fixed. Modes against the surface are rough, and those under 100 cm⁻¹ aren't listed.", "free_per_cm": [1244, 1152, 749], "adsorbed_per_cm": [908, 714, 622, 321, 258, 223, 160, 101], "change_of_zero_point_energy_on_adsorption_eV": 0.01}, "other_relaxed_structures": [{"binding": "2 of its O are each bonded to 1 Au of the surface.", "closest_bonds": ["adsorbate O (which had bonds to 1 O) to surface Au, 2.20 Å", "adsorbate O (which had bonds to 1 O) to surface Au, 2.20 Å"], "energy_from_the_same_zero_eV": -1.28}], "structure": {"about": "In Å, from the slab's nearest atom, with z along the outward normal.", "cell_ang": [[11.597, 0.0, 0.0], [-5.799, 10.044, 0.0], [0.0, 0.0, 24.0]], "adsorbate": ["O -2.44 1.07 1.72", "O -1.53 0.44 2.57", "O -0.83 -0.53 1.96"], "nearest_atoms_of_the_slab": ["Au 0.00 0.00 0.00", "Au -3.16 -0.20 0.00", "Au -1.56 2.52 0.05", "Au -1.64 -2.63 0.03", "Au -4.59 2.49 -0.02", "Au 1.30 -2.60 0.01", "Au -6.00 -0.05 0.02", "Au -1.62 0.77 -2.30", "Au 2.80 -0.06 0.04", "Au 1.33 2.51 0.04"]}}, "as_the_other_functionals_relaxed_it": {"rev-vdW-DF2": {"lattice_longer_by_percent": 0.8, "binding": "2 of its O are each bonded to 1 Au of the surface.", "bond_from_its_O_to_Au_ang": 2.23}, "vdW-DF2": {"lattice_longer_by_percent": 6.2, "bond_from_its_O_to_Au_ang": 2.28}}, "orbital_levels_from_the_vacuum_eV": {"about": "An empty level within 1.2 eV of the vacuum is left out.", "r²SCAN+rVV10": {"free_adsorbate": {"highest_filled": -8.2, "lowest_empty": -6.0}}}, "runs_below": "They are those on the slab with its adsorbate, and any that ran out of memory. The references' had like inputs, and are left out with their warnings. The first steps were stopped after six on purpose, which the DFT code can call a failure.", "run_times": ["relaxations with a learned potential, and not DFT (67 atoms): 21 s on one shared H100.", "search for poses with the learned potential PET-MAD-S 1.6.0 and D3 (67 atoms): 267 s on 16 vCPUs (Intel Xeon).", "r²SCAN+rVV10 first steps from several poses in the DFT code, 2 runs (67 atoms): 420 to 713 s each on 8 vCPUs (AMD EPYC).", "r²SCAN+rVV10 relaxation, 3 runs (67 atoms): 385 to 748 s each on 8 vCPUs (Intel Xeon).", "r²SCAN+rVV10 forces at displaced structures, for vibrations, in the DFT code (67 atoms): 1,820 s on 8 vCPUs (Intel Xeon).", "r²SCAN+rVV10 single point, 2 runs (67 atoms): 436 to 555 s each on 16 vCPUs (AMD EPYC, Intel Xeon).", "rev-vdW-DF2 relaxation (67 atoms): 127 s on 8 vCPUs (Intel Xeon).", "rev-vdW-DF2 single point (67 atoms): 61 s on 16 vCPUs (AMD EPYC).", "vdW-DF2 relaxation (67 atoms): 325 s on 8 vCPUs (Intel Xeon).", "vdW-DF2 single point (67 atoms): 97 s on 16 vCPUs (AMD EPYC)."]}